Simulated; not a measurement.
{"material": "amorphous Al₀.₅Sc₀.₅O₁.₀₉N₀.₂₇ on GaN", "family": "amorphous insulators on GaN and silicon carbide", "design": {"channel": "GaN", "host": "Al", "guest": "Sc", "share": 0.5, "nitrogen": 0.2}, "what": "band alignment of amorphous Al₀.₅Sc₀.₅O₁.₀₉N₀.₂₇ on GaN(0001)", "method": "The line-up is the mean of 10 stacks in r²SCAN, and the insulator's edges are the median of 6 vibrating cells in dielectric-dependent PBE0. All were quenched with the learned potential PET-MAD. The channel's edges are HSE06's, with spin–orbit coupling. The code is our DFT code, but for the channel's lattice and spin–orbit shift and the permittivity, which are VASP's. The interfaces are abrupt, with no interlayer. A stack has a gap if r²SCAN gives it over 0.3 eV at its one k-point. The others are averaged in, and the barriers are unsound if they are the majority. The optical permittivity is from r²SCAN in VASP.", "check_against_measurements": {"summary": "Barriers for holes were compared with 18 photoemission values from three groups, mostly of simple oxides on GaN. A change of insulator within one group's values was 0.63 eV off, against 1.03 eV for predicting no change, but among the metal oxides alone it was hardly better than predicting no change. Barriers for electrons failed the same check (1.6 eV off, no better than no change), and oxynitrides, the interface's own dipole and the other properties are unchecked.", "properties": {"barrier for holes": {"bar": "missed, with an error in a change of 0.63 eV, where 0.5 was allowed and predicting no change gives 1.03", "least_change_taken_as_resolved": "0.65 eV"}}, "failed": {"barrier for electrons": "an error in a change of 1.63 eV, against a bar of 0.50 and 1.60 for predicting no change"}}, "known_limit": "Against 12 measured cases on GaN and SiC, ten of this method's conduction edges were within about 0.8 eV, as often high as low. MgO's was about 3 eV too low, and that of an oxide of Al and Ti 1.5 eV too high. So a change in the barrier for electrons between insulators was no better than predicting none.", "caveats": ["By our own rule, a cell is partly crystallised if its cations' strongest Bragg peak is over half a perfect crystal's. Glassy ones have 0.15 to 0.4 of it, and some lie between.", "The hybrid's gaps of these glasses can miss those of real films by about 2 eV either way. Silica's is 9.9 eV against a measured 8.9 (Afanas'ev and Stesmans, 2000), and MgO's barriers on GaN are 2.3 eV for holes and 0.1 for electrons, against a measured 1.2 and 2.8 (Supardan and colleagues, 2019)."], "against_photoemission": "This very pair wasn't compared. In the check's Al₂O₃ on GaN, the insulator's conduction edge over the channel's valence edge is 0.13 eV above the median of 3 series of measurements (whose values span 0.8 eV), and the barrier for holes is within 0.1 eV of the median of 2 series of measurements (whose values span 0.8 eV). In the check's Al₀.₆₄Ti₀.₃₆O₁.₆₈ on GaN, the insulator's conduction edge over the channel's valence edge is 1.55 eV above one group's measured value, and the barrier for holes is 0.66 eV above one group's measured value. Nitrogen moves the valence edge, and this design may miss by another amount.", "percent_of_stacks_with_a_gap": 100.0, "channel_gap_ev": 3.154, "values": {"electron_barrier_ev": 1.759, "hole_barrier_ev": 0.13, "insulator_gap_ev": 5.043}, "standard_errors_of_sampling": {"electron_barrier_ev": 0.101, "hole_barrier_ev": 0.118, "insulator_gap_ev": 0.083}, "partly_crystallised_but_counted_with_the_rest": {"stacks": "0 of 10", "cells_of_the_glass": "0 of 6"}, "definitions": "The barrier for holes is the channel's valence edge less the insulator's, and that for electrons is the insulator's conduction edge less the channel's. By our own rule, the glass's valence edge passes over one filled level for every 20 anions, which in oxides usually puts it 0.2 to 0.7 eV under the highest, and with nitrogen can put it further. Its conduction edge passes over up to as many empty levels that are spread over fewer than ten atoms.", "run_times": ["r²SCAN and HSE06 on the channel's crystal in our DFT code (4 atoms): 11 s on 16 vCPUs (Intel Xeon).", "melt, quench and vibrations of the glass with PET-MAD, 6 runs (118 atoms): 1,931 to 2,620 s each on 4 vCPUs (AMD EPYC).", "r²SCAN relaxation of the glass in our DFT code, 6 runs (118 atoms): 122 to 388 s each on 16 vCPUs (AMD EPYC).", "levels of the glass in our DFT code, once with HSE06 and twice with dielectric-dependent PBE0, 6 runs (118 atoms): 204 to 395 s each on 16 vCPUs (AMD EPYC, Intel Xeon).", "melt and quench of the insulator on the channel with PET-MAD, 10 runs (299 atoms): 754 to 1,615 s each on 16 vCPUs (AMD EPYC, Intel Xeon).", "r²SCAN relaxation of the stack in our DFT code, 10 runs (389 atoms): 342 to 970 s each on 16 vCPUs (Intel Xeon)."]}